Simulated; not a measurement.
{"what": "Modifying a surface, as before an etch: OH replaced by Cl, on a rearranged form of hydroxylated α-Al₂O₃(1-102), with terminal OH and bridging OH", "coverage": "4 exchanges in the cell, which is 3.3 per nm², or 4/5 for each (1×1) cell of the unreconstructed face", "series": "The coverage changes, through 1, 2, 4 and 6 in the cell.", "method": "Plane-wave PAW DFT in our DFT code, with a smooth cutoff centred on 570 eV, a Γ-centred 2×2 mesh, a dipole correction, and Gaussian smearing of 0.02 eV, extrapolated to zero. Slabs and gases were relaxed in r²SCAN+rVV10. RPBE, rev-vdW-DF2 and HSE06 are single points on the r²SCAN+rVV10 structures and lattice, and of those only rev-vdW-DF2 has dispersion. The cell keeps the untreated lattice, so a modified layer can be strained. Energies have no zero-point, thermal or spin–orbit terms, and none is a barrier. Each slab's energy had a search for lower electronic states, spin-polarised ones included (a lighter one in HSE06). Each gas is the lowest of a few shapes, in each functional's own lowest spin, which needn't be the measured ground state.", "starting_surface": "Al₆₀H₂₀O₁₀₀, over 121.7 Å². The slab was cut from the bulk crystal, with 3 layers of five planes, of which the lowest is held. Water was split on it, at places that were sought with the learned potential PET-MAD and ranked in r²SCAN+rVV10. Its back has the same ending, which is held too. All that, and any count in its name, describes the surface as it was first made. A further search with nothing added, on learned potentials and then in DFT, found a rearranged form, which is the start here. Its energy against the first, in eV a cell, is -0.35 in r²SCAN+rVV10, +0.01 in RPBE and -0.27 in rev-vdW-DF2. Back bonds broken: none. New ones: none. It has 4 fewer OH and 2 more H₂O. A real surface needn't have this form.", "search": "Basin hopping with short anneals, on the learned potentials PET-MAD-XS and PET-MAD-S (1.6), which have no spin, tried 5,221 structures, with the added atoms on the surface, in its bonds and beneath it. The lowest from a search that began on the surface as it was first made was a start and a candidate too. The lowest structures with other added elements were also tried here, first on a learned potential. The surface's own atoms could move, but none was added or lost beyond the exchange, which fixes only the net composition. A structure didn't count if a molecule had come off (but for a hydride that hydrogen bonds hold), if two like added atoms had bonded, if one lay among the held atoms, or if it stood over 6 Å above the starting top. DFT calculated 19 of them and relaxed 15, with PET-MAD-S choosing the optimiser's steps. The lowest in this cell needn't be the real surface's form, nor one that it can reach.", "known_errors": "This surface's values haven't been checked against measurements. On elemental metals, r²SCAN+rVV10 overbound 14 measured adatoms by a mean 12% of their bonds (0.41 eV), and RPBE erred by 5%. Against nine measured enthalpies of reactions among main-group gases, the bare electronic energies were off by a mean 2% (0.16 eV) in r²SCAN+rVV10, 8% in RPBE, 5% in rev-vdW-DF2 and 2% in HSE06. Against four of tungsten's fluorides, which also lack spin–orbit coupling, r²SCAN+rVV10 overbound by a mean 7% (0.9 eV). Removal energies haven't been checked against measurements, and aren't etch rates. They can jump by several eV between coverages, with how well the hole heals. Of about 1,600 whose remaining atoms another calculation also reached, a fifth were over 10% lower with the rest in its lowest known form. RPBE's removal energies can be far below the others'. In one test each on Si, TiN and HfO₂, relaxing the slabs in RPBE at its own volume raised them by 1, 5 and 19% (up to 0.65 eV), which closed under a fifth of that difference. A second search, twice as hard and from another seed, ended over 0.05 eV a cell above or below the first in 3 of 78 plain overlayers, and in 33 of 76 rebuilt layers. Those 33 differed by a median 3% of the mean reaction energy (0.04 eV), and four by over 10%. On the same structures and one k-point, VASP differed from our DFT code by a mean 0.7% in both 173 reaction energies (0.01 eV) and 100 removal energies (0.03 eV).", "lowest_structure_in_r²SCAN+rVV10": "The added atoms lie on the surface, and break none of its back bonds. The starting surface had 1 H₂O more.", "reaction_energies_eV (negative is downhill)": [{"reaction": "OH(surface) + HCl(g) → Cl(surface) + H₂O(g)", "mean_from_the_starting_surface": {"r²SCAN+rVV10": -0.21, "RPBE": -0.22, "rev-vdW-DF2": -0.17, "HSE06": -0.22}, "methods_on_its_sign": "they agree", "mean_from_2_to_4_in_the_cell": {"r²SCAN+rVV10": -0.11, "RPBE": -0.09, "rev-vdW-DF2": -0.08, "HSE06": -0.11}}, {"reaction": "OH(surface) + 1/2 Cl₂(g) → Cl(surface) + 1/2 O₂(g) + 1/2 H₂(g)", "mean_from_the_starting_surface": {"r²SCAN+rVV10": 1.32, "RPBE": 1.24, "rev-vdW-DF2": 1.39, "HSE06": 1.42}, "methods_on_its_sign": "they agree"}], "taking_off_an_atom": {"about": "The energy to take one atom of the surface into the gas, alone or with ligands from within 5 Å. PET-MAD-S ranked up to 12 unlike atoms that have enough within that reach, mostly with only their own and the nearest others, and DFT relaxed what the easiest of those left behind. That had no further search, so each value is an upper bound on its reaction's energy in this cell. A lone atom was taken from a modified site. Bonds and moves are net changes, since a like atom can drop into the hole. Only these products were tried.", "from_this_surface": [{"leaves_as": "AlCl₃(g)", "its_unpaired_electrons_in_r²SCAN+rVV10": 0, "energy_eV": {"r²SCAN+rVV10": 5.62, "RPBE": 3.55, "rev-vdW-DF2": 5.22, "HSE06": 4.59}, "methods_on_the_sign": "they agree", "bonds_cut": {"Al–O": 5, "Al–Cl": 3}, "its_ligands": "It had none of its 3 ligands, and took 3 from other atoms.", "atoms_tried": 5, "largest_move_of_the_rest_Å": 2.05}]}, "the_modified_layer": {"about": "All in r²SCAN+rVV10, as means over each group. For the surface's own atoms, two numbers are the values before and after the modification. Bonds are judged by distance. A back bond joins two of the starting surface's atoms, other than H and terminal groups, and counts as broken once it's 25% longer or another atom has gone into it. ICOHP (more negative for a stronger covalent bond, and not a bond energy) and the bond order ICOBI come from our DFT code's own, still provisional projection, and compare only between bonds of the same elements. Bader's charges are left out where their basins are in doubt. Löwdin's depend on the projection, and show only trends.", "added_atoms": [{"atoms": "4 Cl, bonded to 1 Al", "height_over_those_Å": 2.05, "Bader_charge_e": -0.8, "Löwdin_charge_e": -0.33, "Cl–Al": {"length_Å": 2.241, "ICOHP_eV": -5.99, "ICOBI": 0.65}}], "lowest_and_highest_added_atom_over_the_starting_top_Å": [-0.3, -0.26], "mean_distance_to_the_nearest_like_added_atom_Å": {"Cl": 4.75}, "the_surface's_atoms": [{"atoms": "4 Al, bonded to 1 Cl of the added atoms", "rise_Å": 0.09, "Bader_charge_e": [2.59, 2.58], "change_of_Löwdin_charge_e": -0.12, "back_bonds_an_atom": {"before": 5.0, "kept": 5.0}, "kept_back_bonds": {"to": "O", "length_Å": [1.926, 1.947], "ICOHP_eV": [-4.56, -4.26], "ICOBI": [0.401, 0.379]}}], "broken_back_bonds_in_the_cell": 0}, "levels_eV": {"about": "The edges are the highest filled and lowest empty levels on the mesh, from the vacuum over the top face. The whole slab's are often states of its untreated back, so the upper half's take only levels with a third or more of their weight above about the starting slab's middle, and can jump by 1 eV or more as a level crosses that share. They are a thin slab's, which may be surface states, and aren't the bulk's ionisation energy or electron affinity.", "edges": {"r²SCAN+rVV10": {"before": {"whole_slab": [-6.41, -1.4], "upper_half": [-6.41, -1.4]}, "after": {"whole_slab": [-7.73, -2.74], "upper_half": [-7.73, -2.39]}}, "HSE06": {"before": {"whole_slab": [-7.22, -1.23], "upper_half": [-7.22, -1.23]}, "after": {"whole_slab": [-8.55, -2.6], "upper_half": [-8.55, -2.17]}}}, "rise_of_the_vacuum_level_over_the_held_atoms'_potential": {"r²SCAN+rVV10": 1.42, "RPBE": 1.4, "rev-vdW-DF2": 1.36, "HSE06": 1.46}}, "other_structures": {"others_that_r²SCAN+rVV10_relaxed_to_within_0.01_to_0.2_eV_a_cell": 6}, "structure": {"about": "Relaxed in r²SCAN+rVV10, in Cartesian Å, and without its 125 deepest atoms.", "cell": [[10.798, 0.0, 0.0], [0.674, 11.272, 0.0], [0.0, 0.0, 33.0]], "added": ["Cl 10.14 0.48 15.03", "Cl 8.14 6.91 15.02", "Cl 5.79 2.66 15.00", "Cl 1.58 4.90 14.99"], "others": ["H 8.70 8.89 14.99", "H 9.37 10.36 14.97", "O 8.60 9.82 14.67", "H 8.61 1.52 13.95", "H 4.42 3.76 13.94", "H 6.72 8.18 13.94", "H 11.05 5.99 13.93", "O 6.50 8.83 13.24", "O 4.13 4.35 13.20", "O 10.74 6.58 13.19", "O 8.32 2.08 13.19", "O 11.25 9.20 13.12", "O 6.37 0.22 13.10", "O 2.19 2.46 13.09", "O 2.43 11.07 13.09", "O 4.62 6.98 13.09", "O 8.81 4.68 13.08", "Al 11.45 11.06 12.97", "Al 6.43 2.04 12.97", "Al 2.25 4.28 12.96", "Al 8.89 6.51 12.93", "Al 8.04 10.05 12.90", "Al 3.08 0.98 12.72", "Al 5.56 5.53 12.67", "Al 1.38 7.79 12.67", "Al 9.76 3.26 12.66", "Al 4.76 8.77 12.64", "O 8.79 8.30 12.22", "O 9.58 10.84 12.19", "O 2.16 6.08 12.19", "O 4.66 10.55 12.18", "O 6.35 3.83 12.18", "O 10.55 1.59 12.17", "O 4.67 1.81 12.17", "O 7.12 6.33 12.15", "O 0.51 4.08 12.15", "O 2.96 8.56 12.14", "Al 10.30 9.20 11.46", "Al 5.50 0.13 11.45", "Al 1.29 2.39 11.43", "Al 7.88 4.63 11.42", "Al 2.77 10.31 11.41", "Al 3.66 6.85 11.41", "Al 8.76 1.21 11.38", "Al 4.55 3.47 11.37", "Al 7.08 8.02 11.36", "Al 0.37 5.75 11.36"]}, "run_times": ["r²SCAN+rVV10 relaxation of the starting surface in our DFT code, with other functionals' single points, 2 runs (180 atoms): 586 to 1,087 s each on 16 vCPUs (AMD EPYC, AMD EPYC 9755).", "r²SCAN+rVV10 relaxations of a gas in our DFT code, with other functionals' single points, 6 runs (2 to 4 atoms): 29 to 800 s each on 8 vCPUs (AMD EPYC).", "relaxations with the treatment undone, on the learned potential PET-MAD-S (1.6): 540 s on 16 vCPUs (AMD EPYC 9755).", "HSE06 single points in our DFT code, from r²SCAN+rVV10's states, 2 runs (176 to 180 atoms): 42 to 68 s each on one H100.", "basin hopping on the learned potentials PET-MAD-XS and PET-MAD-S (1.6), 3 runs (176 atoms): 2,745 to 3,769 s each on 16 vCPUs (AMD EPYC, Intel Xeon).", "r²SCAN+rVV10 relaxations of a coverage's candidates in our DFT code, with other functionals' single points, 2 runs (176 atoms): 1,352 to 4,674 s each on 16 vCPUs (AMD EPYC 9755).", "relaxations with a learned potential, and not DFT (176 atoms): 2 s on one shared H100.", "r²SCAN+rVV10 relaxations of the surfaces that products leave behind, in our DFT code, with other functionals' single points (172 atoms): 1,455 s on 16 vCPUs (AMD EPYC 9755)."]}